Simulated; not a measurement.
{"formula": "LaH3", "space_group": "Fm-3m", "property": "band gap", "method": {"name": "HSE06, without phonons or spin–orbit coupling, but for the values that name the coupling", "program": "dft"}, "notes": ["The change that spin–orbit coupling makes to the gap is from HSE06 made self-consistent with it.", "In our tests on 16 gaps under 4 eV, HSE06 with the coupling was 0.2 eV narrower than measured on average, and it can be 1 eV narrower in an ionic crystal."], "structure": {"cell": {"a": 5.572}, "sites": [["La", "4a", 0, 0, 0], ["H", "4b", 0.5, 0.5, 0.5], ["H", "8c", 0.25, 0.25, 0.25]], "relaxed_in": "r²SCAN", "starting_structure": "a calculated one from the Materials Project"}, "values": {"band_gap_eV": 0.26, "gap_type": "indirect", "valence_top_at": "Γ", "conduction_bottom_at": "L", "least_direct_gap_eV": 0.43, "least_direct_gap_at": "Γ", "band_gap_with_spin_orbit_eV": 0.21, "least_direct_gap_with_spin_orbit_eV": 0.4}, "measured": ["The measured optical gap is 1.87 eV, at an unstated temperature, by reflectance and transmittance measurements, on a film, taken here to be of the form with space group Fm-3m (Gogh et al., Physical Review B, 2001).", "A measured optical gap includes the effect of vibrations, which usually narrow it, by as much as 1 eV in the widest gaps. The exciton's binding lowers it too, and only some calculations include that. It can lie above a calculated one where the gap is indirect or forbidden, or where it is read from a Tauc plot, which depends on the kind of transition that is assumed.", "Measured: optical gap 1.87 eV."], "ground_state": {"method": "r²SCAN", "program": "dft", "energy_above_hull_meV_per_atom": 0, "band_gap_eV": 0.15, "magnetic_order": "none"}, "notes_on_the_results": {"on_the_method": {"known_error": "In our tests on 27 semiconductors to which it gave under 1 eV, HSE06 missed the measured gap by 0.2 eV on average."}}, "run_times": {"this_property": ["HSE06 single point with band energies, 2 runs (4 atoms, 7×7×7 k-mesh): 7 s (bands at 3 k-points) and 7 s (bands at 2 k-points) on 16 vCPUs (AMD EPYC).", "r²SCAN+SOC single point with band energies (4 atoms, 7×7×7 k-mesh, with a search for the band edges over many further k-points): 6 s on 4 vCPUs (AMD EPYC).", "HSE06+SOC single point with band energies, 3 runs (4 atoms, 7×7×7 k-mesh): from 21 s (bands at 2 k-points) to 25 s (bands at 1 k-point) on 16 vCPUs (AMD EPYC), summing to 69 s.", "Together these used 23 vCPU-minutes."]}}